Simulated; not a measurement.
{"formula": "Ba4SnTe5", "space_group": "I4", "property": "second-order optical susceptibility", "method": {"name": "r²SCAN perturbation theory to third order, for the electrons at low frequency with the ions held, on the structure from r²SCAN+rVV10", "program": "The DFT code, with our own scripts for the figures over directions", "known_error": "In our tests on 17 crystals with gaps over 1.5 eV in r²SCAN, a main entry was typically 15% from the one measured with infrared light and at worst 3 times it, in NaNO₂, and small entries were far rougher."}, "notes": ["The response has local fields but no excitons, and keeps r²SCAN's own gap, which is about 2.0 eV on its k-mesh, though a mesh can miss the band edges.", "d is half of χ⁽²⁾, in Voigt's notation with x, y and z along a, b and c. Symmetry, and Kleinman's at low frequency, gives the entries that aren't listed, and all change sign in the inverted crystal.", "A powder's d is Kurtz and Perry's root mean square over orientations, which ignores phase matching. The largest d is a size, without its sign.", "Where a cation has a lone pair, as Pb, Bi and Sn can, r²SCAN can greatly overstate the polar distortion, as it did in PbTiO₃ and Sn₂P₂S₆.", "The values leave out spin–orbit coupling.", "The remaining notes are on the crystal's structure and ground state.", "The gap in r²SCAN+rVV10 is typically 20 to 30% too narrow, by our tests.", "With spin–orbit coupling a gap in r²SCAN+rVV10 is usually too narrow, so it needn't be nearer the real one than the gap without."], "values": {"powder_d_pm_per_V": 21.5, "largest_d_with_pump_and_harmonic_polarised_alike_pm_per_V": 40.5, "light_polarised_for_that_d": "along c", "d_pm_per_V": {"d33": 40.5, "d31": 8.94}, "refractive_indices_for_light_polarised": {"across c": 2.588, "along c": 2.524}, "miller_ratio_pm_per_V": 0.123}, "structure": {"cell": {"a": 10.909, "c": 6.965}, "sites": [["Ba", "8c", 0.098, 0.2999, 0], ["Sn", "2a", 0, 0, 0.471], ["Te", "2a", 0, 0, 0.0463], ["Te", "8c", 0.0964, 0.2888, 0.4989]], "relaxed_in": "r²SCAN+rVV10", "starting_structure": "a calculated one from the Alexandria database"}, "ground_state": {"method": "r²SCAN+rVV10", "program": "dft", "energy_above_hull_meV_per_atom": 34, "magnetic_order": "none"}, "notes_on_the_results": {"notes": ["Miller's ratio is the powder's d over the cube of the mean linear susceptibility. The run bounds its own numerical error at 0.06 pm/V in an entry of d."]}, "run_times": {"this_property": ["r²SCAN DFPT Raman tensors and χ⁽²⁾ with their ground state (10 atoms, 4×4×4 k-mesh, 8×8×8 k-mesh for the density and further k-points of its own for the field's response): 10 min on 16 vCPUs (Intel Xeon)."]}}